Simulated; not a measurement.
{"formula": "TiSn2", "space_group": "I4/mcm", "property": "orbital make-up of the electronic states", "method": {"name": "r²SCAN, with Löwdin's projections of the states", "program": "our DFT code", "known_error": "In our tests on 61 crystals, our DFT code and VASP agreed within 0.05 eV on a centre and 1 point on a share nine times in ten, but another choice of orbitals often changes a share by 10 to 60% of itself, and typically moves a centre by 0.1 eV, or by 0.3 for an early metal's d and 0.7 for a metal's p."}, "notes": ["Our DFT code projects the states on free atoms' orbitals, made orthogonal by Löwdin's method, and our own script averages over energy, so counts and shares are approximate.", "A shell's centre is the mean energy of the middle 80% of its filled states, over all its element's atoms, and its marks are the means around their 10% and 90% points. Its count includes its share of the bonds, so a formally empty shell has one too.", "Energies are from the Fermi level, and states are counted down to −17 eV. A shell may have gaps between its marks, so its centre is a mean and needn't be a level. Weight in a distant band can pull a mark far out, and the centre too.", "Densities of states are of both spins, and are converged to about 5%, except beside narrow peaks and in dips. Those at the Fermi level are averaged over about 0.1 eV, so beside a steep edge they take in its tail.", "The rest of the states lies in shells that aren't named, such as most elements' outer s, or in no orbital, as between the atoms. Most metals' empty p shells aren't projected on, so their neighbours' counts and shares take in part of that weight.", "These states are calculated without spin–orbit coupling, which would split Sn 5p.", "The remaining notes are on the crystal's structure and ground state.", "r²SCAN puts grey tin, the reference for Sn, about 0.1 eV per atom too far below white tin, the metal (against the real difference in Mehl et al., arXiv:2010.07168). So a metal's formation energy can be about 0.1 eV too high for each Sn atom, as our fit to measured intermetallics also finds, with a wide scatter. That changes its energy above the hull only where elemental Sn is a competing phase."], "caution": "The crystal's structure or ground state is in some doubt; see the notes after the results.", "structure": {"cell": {"a": 6.919, "c": 5.842}, "sites": [["Ti", "4a", 0, 0, 0.25], ["Sn", "8h", 0.2001, 0.7001, 0]], "relaxed_in": "r²SCAN", "starting_structure": "a calculated one from the Alexandria database"}, "values": {"filled_shells": {"Ti 3d": {"electrons_per_atom": 3.1, "centre_eV": -1.56, "lower_mark_eV": -4.7, "upper_mark_eV": -0.3}, "Sn 5s": {"electrons_per_atom": 1.5, "centre_eV": -7.47, "lower_mark_eV": -9.8, "upper_mark_eV": -3.5}, "Sn 5p": {"electrons_per_atom": 2.6, "centre_eV": -3.08, "lower_mark_eV": -7.4, "upper_mark_eV": -0.9}}, "states_at_the_fermi_level_per_eV_per_atom": 0.37, "mean_states_per_eV_per_atom_in_ranges_from_the_fermi_level": {"−1.5 to 0 eV": 0.62, "−0.3 to 0 eV": 0.43, "0 to 0.3 eV": 0.37, "0 to 1.5 eV": 0.76}, "shares_at_the_fermi_level_percent": {"Ti 3d": 49, "Sn 5p": 40, "Sn 5s": 8, "the rest": 3}, "states_at_the_fermi_level_per_eV_per_atom_of_its_element": {"Ti 3d": 0.54, "Sn 5s": 0.045, "Sn 5p": 0.22}}, "ground_state": {"method": "r²SCAN", "program": "our DFT code", "energy_above_hull_meV_per_atom": 69, "magnetic_order": "antiferromagnetic"}, "notes_on_the_results": {"notes": ["Within 1.5 eV of the Fermi level the density of states, per eV and atom and averaged over about 0.1 eV, is highest (1.18) at +0.90 eV. Within 1.5 eV of the Fermi level it is lowest (0.37) at the Fermi level.", "The remaining notes are on the crystal's structure and ground state.", "Another structure of this formula, one from Alexandria in space group Fddd, lies 26 meV per atom below the crystal.", "Only some starts reach its moments, and DFT often gives such a metal moments that the real one lacks, so this one's may not be real."]}, "run_times": {"this_property": ["Our DFT code, r²SCAN single point with density of states (12 atoms, 150 k-points, 1,100-point k-mesh for the density of states, spin-polarised): 95 s on 16 vCPUs (Intel Xeon)."]}}